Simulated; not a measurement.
{"formula": "Pt2Zn", "space_group": "Pnma", "property": "Bader charges", "method": {"name": "r²SCAN, with Bader's analysis of the density", "program": "our DFT code", "known_error": "In our tests on over 100 crystals, our DFT code's and VASP's mean charges of an element differed by 0.01 e in the median, and by about 0.3 e at most, in perchlorates, where our DFT code's match a calculation with all the electrons."}, "notes": ["A Bader charge is not an oxidation state: in a salt it's usually smaller, and in an alloy it also counts how the atoms share the space.", "Our own script averages the atoms' charges, and gives any maximum of the density on a bond between two like atoms of a non-metal or metalloid to those atoms.", "Electrons between the atoms, as in an electride, count as an atom's unless the density has a maximum there.", "The values leave out spin–orbit coupling."], "structure": {"cell": {"a": 5.484, "b": 3.952, "c": 8.093}, "sites": [["Pt", "4c", 0.095, 0.25, 0.2354], ["Pt", "4c", 0.1374, 0.25, 0.578], ["Zn", "4c", 0.1445, 0.25, 0.9084]], "relaxed_in": "r²SCAN", "starting_structure": "a calculated one from the Alexandria database"}, "values": {"mean_charges_e": {"Pt": -0.37, "Zn": 0.74}, "mean_basin_volumes_Å3": {"Pt": 17.0, "Zn": 9.9}}, "ground_state": {"method": "r²SCAN", "program": "our DFT code", "energy_above_hull_meV_per_atom": 5, "magnetic_order": "none"}, "run_times": {"this_property": ["Our DFT code, r²SCAN single point with Bader charges (12 atoms, 500 k-points): 46 s on 4 vCPUs (Intel Xeon)."]}}